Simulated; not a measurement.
{"formula": "MnIr2Te6", "space_group": "C2/m", "property": "relaxed structure and formation energy", "method": {"name": "r²SCAN", "program": "our DFT code", "known_error": "On magnetic metals in our tests, it missed measured formation enthalpies by 0.08 eV per atom and volumes by 2% on average. Its competing phases and elements may have used any of our builds. Put on one zero, their energies agreed within 0.13 meV per atom in nine of ten, but about one magnetic run in fifty ended in another state."}, "notes": ["A learned potential took the relaxation's first steps, and DFT finished it. No distortion of lower symmetry was looked for, except any that an order of spins or orbitals brings, so the crystal may be unstable against one.", "The values with spin–orbit coupling rest on a further run, with no atom moved and the spins started along c. All the others leave it out. In our tests on six compounds, our DFT code and VASP differed by 0.01 eV per atom on average in the coupling's effect on the formation energy.", "The hull is built from a list of measured and predicted phases of these elements, in the same method. Most of those were relaxed by a learned potential and then loosely by DFT, which in a few left the potential's cell as it was.", "In our tests the cohesive energies of 22 transition metals missed by 0.4 eV per atom on average, and a compound carries its elements' errors in proportion.", "The states at the Fermi level are averaged over about 0.1 eV.", "A label such as Te1 counts that element's sites, in the structure's order.", "Our list of phases has no other structure of this formula, so none was compared.", "r²SCAN can give a metal moments that are too large, or that the real one lacks, and can choose the wrong order."], "structure": {"cell": {"a": 20.125, "b": 4.025, "c": 5.591, "beta": 90.53}, "sites": [["Mn", "2a", 0, 0, 0], ["Ir", "4i", 0.3387, 0, 0.517], ["Te", "4i", 0.121, 0, 0.2091], ["Te", "4i", 0.2178, 0, 0.7271], ["Te", "4i", 0.4532, 0, 0.2894]], "relaxed_in": "r²SCAN", "before_relaxation": {"source": "a calculated one from the Open Quantum Materials Database", "space_group": "C2/m", "cell": {"a": 20.06, "b": 4.029, "c": 5.494, "beta": 90.31}, "sites": [["Mn", "2a", 0, 0, 0], ["Ir", "4i", 0.3397, 0, 0.51], ["Te", "4i", 0.1183, 0, 0.2124], ["Te", "4i", 0.2185, 0, 0.7368], ["Te", "4i", 0.455, 0, 0.2787]]}}, "values": {"formation_energy_eV_per_atom": -0.324, "energy_above_hull_meV_per_atom": 60, "cohesive_energy_eV_per_atom": 3.78, "band_gap_eV": 0.0, "states_at_fermi_level_per_eV_per_atom": 0.38, "unenhanced_sommerfeld_coefficient_mJ_per_K2_per_mol_of_atoms": 0.9, "density_g_per_cm3": 8.84, "volume_Å3_per_atom": 25.16, "magnetic_order": "ferromagnetic", "kind_of_order_is_decided_in_this_method": true, "net_moment_μB_per_formula_unit": 3.04, "formation_energy_with_spin_orbit_eV_per_atom": -0.312, "band_gap_with_spin_orbit_eV": 0.0, "states_at_fermi_level_with_spin_orbit_per_eV_per_atom": 0.39, "dimensions_of_bonding": 3, "is_polar": false, "nearest_neighbours_Å": {"Ir–Te": 2.64, "Mn–Te": 2.69}, "neighbours": {"Mn": "6 Te (2 at 2.69 and 4 at 2.75 Å) [MnTe₆ octahedron, angles 86 to 94°]", "Ir": "6 Te at 2.64 to 2.71 Å [IrTe₆ octahedron, angles 81 to 99°]", "Te1": "2 Ir at 2.65 Å and 1 Mn at 2.69 Å", "Te2": "3 Ir (2 at 2.68 and 1 at 2.71 Å)", "Te3": "1 Ir at 2.64 Å, 2 Mn at 2.75 Å and 1 Te at 3.00 Å"}, "lowest_mixture_of_other_formulas": [{"formula": "IrTe3", "space_group": "P2_1/c", "share_of_atoms": 0.444, "formation_energy_eV_per_atom": -0.301, "structure_is_by_analogy": true}, {"formula": "IrTe2", "space_group": "Pnma", "share_of_atoms": 0.333, "formation_energy_eV_per_atom": -0.346, "structure_is_from": "the Materials Project"}, {"formula": "MnTe", "space_group": "P4/nmm", "share_of_atoms": 0.222, "formation_energy_eV_per_atom": -0.607, "structure_is_from": "our own calculations"}], "energy_above_that_mixture_meV_per_atom": 60}, "notes_on_the_results": {"notes": ["Through its 6 Te, Mn shares edges with 2 Mn, and corners with 8 Ir. Through its 6 Te, Ir shares edges with 4 Ir, and corners with 4 Mn.", "The formation energy is relative to antiferromagnetic δ-Mn (lower in r²SCAN than its usual form), fcc Ir and trigonal Te.", "The IrTe₂ in the mixture lies 37 meV per atom below a measured form, which is in space group P-3m1 (COD 9009106).", "The MnTe in the mixture lies 49 meV per atom below its usual form, which is in space group P6_3/mmc (COD 1537607)."]}, "run_times": {"relaxation_and_ground_state": ["The learned potential PET-OMat, first guess at the structure, which DFT may not use (9 atoms): 10 s on 4 vCPUs (AMD EPYC).", "Our DFT code, r²SCAN single point (9 atoms, 48 k-points, spin-polarised): 13 s on 4 vCPUs (AMD EPYC).", "Our DFT code, r²SCAN single point, 12 runs (spin-polarised): from 8 s (9 atoms, 240 k-points, light settings) to 76 s (36 atoms, 100 k-points) on 16 vCPUs (AMD EPYC), summing to 5.6 min.", "Our DFT code, r²SCAN relaxation, 3 runs (spin-polarised): from 32 s (9 atoms, 200 k-points, 8 steps) to 84 s (18 atoms, 200 k-points, 7 steps) on 16 vCPUs (AMD EPYC), summing to 2.6 min.", "Our DFT code, r²SCAN single point with band energies (9 atoms, 400 k-points, bands at 264 k-points, spin-polarised): 41 s on 16 vCPUs (AMD EPYC).", "Our DFT code, r²SCAN single point with density of states (9 atoms, 100 k-points, 800-point k-mesh for the density of states, spin-polarised): 23 s on 16 vCPUs (AMD EPYC).", "Our DFT code, r²SCAN+SOC single point with density of states (9 atoms, 100 k-points, 800-point k-mesh for the density of states): 68 s on 16 vCPUs (AMD EPYC).", "Together these used 2.8 vCPU-hours."]}}